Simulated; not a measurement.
{"molecule": "Ga(OMe)3", "what": "The cross section and rate for the ionisation of trimethoxogallium by electrons, with its polarisability, in the gas", "formula": "C3H9GaO3", "ligands": {"OMe": "methoxo"}, "about": "Each species is calculated as one molecule in vacuum, in its lowest form found. Molecules are chosen to fill series, and some have never been made.", "series": ["The ions of M(OMe)3, in the gas", "The ions of Ga(OMe)2X, in the gas", "The ions of GaX3, in the gas", "The ions of GaH₃₋ₙ(OMe)ₙ, in the gas", "The ions of GaMe₃₋ₙ(OMe)ₙ, in the gas", "The ions of GaCl₃₋ₙ(OMe)ₙ, in the gas", "The ions of Ga(OMe)ₙ, in the gas"], "method": {"structure": "The lowest form found of the neutral, a singlet, from starts that the learned potential OrbMol-v2 proposed. It was relaxed in ωB97X-D3(BJ), in PySCF.", "cross_section": "The binary-encounter-Bethe (BEB) model of Kim and Rudd (Phys. Rev. A 50, 3954), a formula with no fitted constant, on the binding and kinetic energies of Hartree–Fock orbitals from PySCF 2.15.1. Those are in def2-TZVP. The level with the largest share (98%) of the orbital that ωB97X-D3(BJ)'s ion lacks is moved to ωB97M-V's vertical ionisation energy, as is any that lies above that, and the others keep Hartree–Fock's energies, which are often too deep. The rates depend strongly on those levels, so they're rougher than the peak. It's the total over all the ions that a collision gives, but leaves out excitation followed by autoionisation. Orbitals of like energies are listed together. Atoms beyond Ne have that basis uncontracted, and SBKJC core potentials, after Huo and Kim (Chem. Phys. Lett. 319, 576). Ionisation from those cores is left out.", "on_G₀W₀'s_levels": "The same sum, on ωB97X-D3(BJ)'s orbitals in that basis, with their binding energies from PySCF's G₀W₀ (density-fitted, by analytic continuation), and with no level moved. Each estimates a band of the photoelectron spectrum, without spin–orbit coupling, though beyond about 20 eV a real band often breaks up into satellites. Levels that DFT puts deeper than 40 eV only keep DFT's energies, and are marked so. A level's make-up is Löwdin's, in the free atoms' orbitals.", "dipole_and_polarisability": "ωB97M-V without its VV10 term, in PySCF, with all electrons in x2c-TZVPPall and diffuse functions. The polarisability is the electronic part alone, from the dipole in small static fields."}, "checks_against_measurements": ["On 13 measured peak cross sections of main-group molecules (etchants, CO2 and halides of Si, Ga, Ge and Sn), BEB on Hartree–Fock's levels is off by a mean of 1.54 Å² (20.6%), and it misses the limits that were set beforehand (20% in values, 50% in their differences, and 85% of those with the right sign). Its mean signed error is -9.8%, and its largest is 3.71 Å². Its differences between related molecules are 38% off, and 10 of the 11 that are clearly not zero have the right sign. On those 13, BEB on G₀W₀'s levels is off by 22.7%, and misses the limits too. On 7 more (alcohols, oxides of nitrogen and C2H2), which are too few to judge, the two are off by 12.5% and 20.6%, or 16.1% and 19.5% with a rough value for SiMe4.", "The rates, and the cross sections away from the peak, aren't checked.", "On 240 measured photoelectron bands up to 20 eV, of 50 small closed-shell molecules with no metal (matched in order), G₀W₀ is off by a mean of 0.24 eV (1.6%) and at most 1.0 eV, which passes the limit of 3% that was set beforehand. On 58 measured first bands of closed shells, many with heavy atoms, G₀W₀ is off by a mean of 0.15 eV (1.3%) and at most 0.5 eV, which passes the limit of 3% that was set beforehand. Radicals' aren't checked.", "On 16 measured polarisabilities (of hydrides, halides, three metallocenes and OsO4), ωB97M-V is off by a mean of 0.31 Å³ (3.6%), which passes the limit of 6% that was set beforehand, as do its trends. It had no case like this one, so this counts as unchecked."], "vertical_ionisation_energy_eV": {"ωB97M-V": 10.21, "PBE0-D3(BJ)": 9.66, "r²SCAN-D4": 9.21, "B2GP-PLYP-D3(BJ)": 10.09, "CCSD(T)": 10.33}, "Hartree–Fock_orbitals_[binding_eV,kinetic_eV,electrons]": [[11.8, 55.5, 4, "moved to the ionisation energy"], [12.1, 56.3, 4], [12.4, 46.7, 2], [13.2, 47.0, 2], [15.8, 53.3, 4], [15.9, 43.2, 2], [16.6, 35.0, 6], [17.1, 38.7, 4], [18.3, 43.0, 2], [24.6, 46.1, 6], [32.3, 334.6, 10], [36.1, 94.0, 4], [36.3, 83.5, 2], [123.5, 166.6, 6], [179.4, 88.5, 2], [306.7, 436.1, 6], [559.0, 794.5, 6]], "BEB_cross_section_Å²": {"12 eV": 0.32, "15 eV": 1.45, "20 eV": 4.26, "30 eV": 9.11, "50 eV": 13.7, "70 eV": 15.2, "100 eV": 15.4, "200 eV": 13.0, "500 eV": 8.1, "1000 eV": 5.07}, "its_peak": {"eV": 88, "Å²": 15.5}, "BEB_rate_coefficient_for_Maxwellian_electrons_m³_per_s": {"kT = 2 eV": {"value": 2.3e-16, "with_the_methods'_highest_and_lowest_ionisation_energies": [2.2e-16, 3.6e-16]}, "kT = 3 eV": {"value": 2.1e-15, "with_the_methods'_highest_and_lowest_ionisation_energies": [2e-15, 2.7e-15]}, "kT = 5 eV": {"value": 1.5e-14, "with_the_methods'_highest_and_lowest_ionisation_energies": [1.5e-14, 1.8e-14]}, "kT = 10 eV": {"value": 9e-14, "with_the_methods'_highest_and_lowest_ionisation_energies": [8.9e-14, 9.7e-14]}}, "on_G₀W₀'s_levels": {"G₀W₀_levels_[binding_eV,kinetic_eV,electrons,make-up]": [[10.5, 60.5, 4, "76% O 2p"], [11.0, 61.3, 4, "69% O 2p"], [11.3, 48.2, 2, "57% O 2p"], [12.0, 51.4, 2, "56% O 2p"], [14.7, 55.1, 4, "44% O 2p, 34% C 2p"], [14.8, 41.5, 2, "41% C 2p, 32% O 2p"], [15.4, 33.3, 6, "49% C 2p, 24% H 1s"], [15.9, 39.6, 4, "37% C 2p, 37% O 2p"], [17.0, 44.3, 2, "44% O 2p, 24% C 2p"], [21.9, 58.2, 4, "36% C 2s, 32% H 1s"], [22.1, 50.5, 2, "37% C 2s, 30% H 1s"], [26.7, 336.8, 10, "94% Ga 3d"], [30.6, 78.8, 6, "63% O 2s"], [105.6, 165.4, 6, "100% Ga 3p", "DFT's"], [156.4, 87.8, 2, "99% Ga 3s", "DFT's"], [280.7, 435.6, 6, "99% C 1s", "DFT's"], [522.7, 793.9, 6, "100% O 1s", "DFT's"]], "BEB_cross_section_Å²": {"12 eV": 0.432, "15 eV": 1.79, "20 eV": 5.26, "30 eV": 10.6, "50 eV": 15.6, "70 eV": 17.0, "100 eV": 17.1, "200 eV": 14.4, "500 eV": 8.95, "1000 eV": 5.6}, "its_peak": {"eV": 85, "Å²": 17.2}, "BEB_rate_coefficient_for_Maxwellian_electrons_m³_per_s": {"kT = 2 eV": 2.8e-16, "kT = 3 eV": 2.6e-15, "kT = 5 eV": 1.9e-14, "kT = 10 eV": 1.1e-13}, "agreement": "Its first level, at 10.50 eV, is 3% above ωB97M-V's vertical ionisation energy. Its peak is 12% above that on Hartree–Fock's levels, and its rate at kT = 3 eV is 24% above theirs."}, "in_ωB97M-V": {"dipole_moment_D": 0.01, "mean_polarisability_Å³": 11.5}, "atoms_in_ωB97X-D3(BJ)_Å": "Ga 0.000 0.000 0.000; C 0.870 -0.953 -2.463; O 0.205 0.084 -1.756; H 0.175 -1.417 -3.184; H 1.718 -0.530 -3.028; H 1.258 -1.745 -1.800; C -1.379 2.410 0.151; O -0.849 1.296 0.854; H -1.257 2.325 -0.943; H -0.878 3.336 0.482; H -2.456 2.506 0.371; C 0.494 -1.457 2.315; O 0.637 -1.382 0.904; H 1.489 -1.466 2.792; H -0.023 -2.394 2.583; H -0.081 -0.613 2.734", "run_times": ["ωB97X-D3(BJ) relaxations of a neutral species, with its vibrations, and its single points in four functionals and with spin–orbit coupling, and its ions at that structure, its Hartree–Fock orbitals and its dipole in small fields, in PySCF (16 atoms): 791 s on 8 vCPUs (Intel Xeon).", "ωB97X-D3(BJ) single points of a neutral and its cation, with the neutral's Hartree–Fock orbitals and G0W0 levels, in PySCF (16 atoms): 170 s on 8 vCPUs (AMD EPYC)."]}